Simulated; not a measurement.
{"formula": "Pd3Ag2Au4", "space_group": "C2/m", "property": "Bader charges", "method": {"name": "r²SCAN, with Bader's analysis of the density", "program": "our DFT code", "known_error": "In our tests on over 100 crystals, our DFT code's and VASP's mean charges of an element differed by 0.01 e in the median, and by about 0.3 e at most, in perchlorates, where our DFT code's match a calculation with all the electrons."}, "notes": ["A Bader charge is not an oxidation state: in a salt it's usually smaller, and in an alloy it also counts how the atoms share the space.", "Our own script averages the atoms' charges, and gives any maximum of the density on a bond between two like atoms of a non-metal or metalloid to those atoms.", "Electrons between the atoms, as in an electride, count as an atom's unless the density has a maximum there.", "The values leave out spin–orbit coupling."], "values": {"mean_charges_e": {"Pd": 0.01, "Ag": 0.25, "Au": -0.14}, "mean_basin_volumes_Å3": {"Pd": 15.7, "Ag": 15.0, "Au": 17.9}}, "structure": {"cell": {"a": 9.001, "b": 4.063, "c": 8.557, "beta": 108.21}, "sites": [["Pd", "2a", 0, 0, 0], ["Pd", "4i", 0.3354, 0, 0.4451], ["Ag", "4i", 0.3305, 0, 0.7744], ["Au", "4i", 0.0044, 0, 0.3362], ["Au", "4i", 0.3347, 0, 0.1111]], "relaxed_in": "r²SCAN", "starting_structure": "a calculated one from the Alexandria database"}, "ground_state": {"method": "r²SCAN", "program": "our DFT code", "energy_above_hull_meV_per_atom": 3, "magnetic_order": "none"}, "run_times": {"this_property": ["Our DFT code, r²SCAN single point with Bader charges (9 atoms, 576 k-points): 12 s on 16 vCPUs (AMD EPYC)."]}}